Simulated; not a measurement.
{"formula": "LaMnPdGe2", "space_group": "I-4m2", "property": "magnetic moments under pressure", "method": {"name": "r²SCAN, from cells of slightly less and more volume with the shape and atoms relaxed, at 0 K", "program": "dft", "known_error": "In our tests of r²SCAN on three strongly magnetic metals, the net moment's fall with pressure was within 12% of the measured one in two of them, but three times too small in YFe₂, and in 29 crystals whose d ln m/d ln V was 1 or more, another meta-GGA found no magnetic order in half, and typically differed by a factor of two in the rest."}, "notes": ["The remaining notes are on the crystal's structure and ground state.", "r²SCAN can give a metal moments that are too large, or that the real one lacks, and can choose the wrong order."], "structure": {"cell": {"a": 4.283, "c": 10.665}, "sites": [["La", "2a", 0, 0, 0], ["Mn", "2c", 0, 0.5, 0.25], ["Pd", "2d", 0, 0.5, 0.75], ["Ge", "4e", 0, 0, 0.381]], "relaxed_in": "r²SCAN", "starting_structure": "a calculated one from the Open Quantum Materials Database"}, "values": {"log_moment_slope_with_log_volume": 0.29, "hydrostatic_bulk_modulus_GPa": 99.8}, "ground_state": {"method": "r²SCAN", "program": "dft", "energy_above_hull_meV_per_atom": 0, "magnetic_order": "ferromagnetic"}, "notes_on_the_results": {"notes": ["With 2% less and more volume (steps of 0.02 in ln V), and the shape and atoms relaxed, in the same magnetic order, the pressure changes by +2.09 and −1.90 GPa, which is a bulk modulus of 99.8 GPa. Each 1% of volume changes a by 0.33% and c by 0.34%.", "The integral of the spin density's size, which is 0.94 μB per atom, changes by −0.59% when squeezed and by +0.56% when stretched, so d ln m/d ln V is 0.29. The net moment changes by −0.018 and +0.016 μB per formula unit."]}, "run_times": {"this_property": ["r²SCAN relaxation in a fixed cell, 5 runs (5 atoms, 864 k-points, spin-polarised): from 10 s (1 step) to 19 s (3 steps) on 16 vCPUs (AMD EPYC), summing to 75 s."]}}